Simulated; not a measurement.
{"formula": "Ba3Sr3Ag2In", "space_group": "P-62m", "property": "orbital make-up of the electronic states", "method": {"name": "r²SCAN, with Löwdin's projections of the states", "program": "our DFT code", "known_error": "In our tests on 61 crystals, our DFT code and VASP agreed within 0.05 eV on a centre and 1 point on a share nine times in ten, but another choice of orbitals often changes a share by 10 to 60% of itself, and typically moves a centre by 0.1 eV, or by 0.3 for an early metal's d and 0.7 for a metal's p."}, "notes": ["Our DFT code projects the states on free atoms' orbitals, made orthogonal by Löwdin's method, and our own script averages over energy, so counts and shares are approximate.", "A shell's centre is the mean energy of the middle 80% of its filled states, over all its element's atoms, and its marks are the means around their 10% and 90% points. Its count includes its share of the bonds, so a formally empty shell has one too.", "Energies are from the Fermi level, and states are counted down to −12 eV, or −17 for Ba 5p, In 5s and In 5p. A shell may have gaps between its marks, so its centre is a mean and needn't be a level. Weight in a distant band can pull a mark far out, and the centre too.", "Densities of states are of both spins, and are converged to about 5%, except beside narrow peaks and in dips. Those at the Fermi level are averaged over about 0.1 eV, so beside a steep edge they take in its tail.", "The rest of the states lies in shells that aren't named, such as most elements' outer s, or in no orbital, as between the atoms. Most metals' empty p shells aren't projected on, so their neighbours' counts and shares take in part of that weight.", "The empty d shells of Ba and Sr are projected on for the shares, and not for the counts.", "The d shells of Ba and Sr are wide enough to take in part of the neighbours' states, so their weight at the Fermi level can be too high.", "These states are calculated without spin–orbit coupling, which would split Ba 5p and In 5p."], "caution": "The crystal's structure or ground state is in some doubt; see the notes after the results.", "structure": {"cell": {"a": 8.823, "c": 5.507}, "sites": [["Ba", "3f", 0.4084, 0, 0], ["Sr", "3g", 0.7413, 0, 0.5], ["Ag", "2d", "1/3", "2/3", 0.5], ["In", "1a", 0, 0, 0]], "relaxed_in": "r²SCAN", "starting_structure": "a calculated one from the Alexandria database"}, "values": {"filled_shells": {"Ba 5p": {"electrons_per_atom": 6.0, "centre_eV": -14.58, "lower_mark_eV": -14.7, "upper_mark_eV": -14.4}, "Ag 4d": {"electrons_per_atom": 9.9, "centre_eV": -4.77, "lower_mark_eV": -4.8, "upper_mark_eV": -4.7}, "In 5s": {"electrons_per_atom": 1.7, "centre_eV": -5.18, "lower_mark_eV": -5.5, "upper_mark_eV": -3.1}, "In 5p": {"electrons_per_atom": 3.7, "centre_eV": -1.06, "lower_mark_eV": -1.8, "upper_mark_eV": -0.3}}, "states_at_the_fermi_level_per_eV_per_atom": 0.96, "mean_states_per_eV_per_atom_in_ranges_from_the_fermi_level": {"−1.5 to 0 eV": 0.66, "−0.3 to 0 eV": 0.93, "0 to 0.3 eV": 0.86, "0 to 1.5 eV": 1.31}, "shares_at_the_fermi_level_percent": {"Ba 5d": 36, "Sr 4d": 29, "In 5p": 9, "Ag 4d": 1, "the rest": 25}, "states_at_the_fermi_level_per_eV_per_atom_of_its_element": {"Ba 5d": 1.05, "Sr 4d": 0.84, "Ag 4d": 0.026, "In 5s": 0.012, "In 5p": 0.74}}, "ground_state": {"method": "r²SCAN", "program": "our DFT code", "energy_above_hull_meV_per_atom": 51, "magnetic_order": "ferromagnetic", "kind_of_order_is_decided_in_this_method": false}, "notes_on_the_results": {"notes": ["Within 1.5 eV of the Fermi level the density of states, per eV and atom and averaged over about 0.1 eV, is highest (2.07) at +1.20 eV. It stays above half of that from +0.78 to +1.48 eV. Within 1.5 eV of the Fermi level it is lowest (0.30) at −0.80 eV.", "The remaining notes are on the crystal's structure and ground state.", "The magnetic order is undecided, since the lowest states are too close to rank with confidence. DFT often gives a metal weak moments that the real one lacks, so this one's may not be real."]}, "run_times": {"this_property": ["Our DFT code, r²SCAN single point with density of states, 5 runs (9 atoms, 972-point k-mesh for the density of states, spin-polarised): from 2.5 min to 6.2 min (both of those: 490 k-points) on 16 vCPUs, summing to 23 min.", "Of these, the runs added for the analysis of the shells (methods run: r²SCAN) used 3.8 vCPU-hours.", "Of these, the runs added for the analysis of the Fermi level (methods run: r²SCAN) used 2.3 vCPU-hours.", "A calculation may also rest on runs that weren't added for it."]}}